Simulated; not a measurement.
{"formula": "CuZn3Ga", "space_group": "Cmcm", "property": "optical response and colour of a metal", "method": {"name": "r²SCAN", "program": "dft", "known_error": "In our tests on 21 metals, its reflectance near 633 nm missed the measured one by 4 percentage points in the median, but by 19 to 28 in copper, TiN and AuAl₂, and in an earlier test by 38 in VN."}, "notes": ["The spectrum is that of independent particles, without local fields or spin–orbit coupling. The free electrons' damping isn't calculated, but taken as 0.1 eV. The transitions between bands are smeared by 0.1 eV, and their lifetimes, which would smooth peaks and dips, are left out.", "A reflectance is a flat surface's at normal incidence, and the colour is that of its mirror reflection in daylight. They and ε are means over polarisations. The film is free-standing and has that mean ε, and the sunlight is AM1.5G. The sphere is far smaller than the wavelength, and a value for a range is a mean over photon energy.", "r²SCAN puts the filled d bands of Cu too high, so any transitions from them begin too low, in a true metal by some tenths of an eV.", "The lowest plasmon is taken as the first energy at which ε₁ rises through zero with an ε₂ under 2, or under 5 if that zero is sharp. The strongest peak of energy loss can lie far higher. Over 8 eV ε₁ often grazes zero, so the plasmon can be many eV wide, and another zero could have counted. Its energy hasn't been tested against measurement."], "structure": {"cell": {"a": 4.237, "b": 11.612, "c": 5.822}, "sites": [["Cu", "4c", 0, 0.0019, 0.25], ["Zn", "4c", 0, 0.3839, 0.25], ["Zn", "8f", 0, 0.1804, 0.508], ["Ga", "4c", 0, 0.6131, 0.25]], "relaxed_in": "r²SCAN", "starting_structure": "a calculated one from the Alexandria database"}, "values": {"unscreened_plasma_energy_of_free_electrons_eV": 7.27, "least_unscreened_plasma_energy_over_polarisations_eV": 6.05, "polarisation_of_plasmon_and_onset": "along c", "lowest_plasmon_eV": 13.05, "interband_onset_eV": null, "reflectance_percent": {"450 nm": 76, "550 nm": 72, "633 nm": 69, "650 nm": 69}, "permittivity_at_633_nm": {"ε1": -14, "ε2": 37}, "interband_ε2": {"0.5 eV": 64, "0.75 eV": 41, "1 eV": 33, "1.25 eV": 43, "1.5 eV": 47, "2 eV": 37, "3 eV": 16, "5 eV": 3.7}, "plasmonic_quality_−ε1/ε2_at_633_nm": 0.37, "colour_CIELAB": {"L*": 88, "a*": -1, "b*": -4, "C*": 4}, "sunlight_absorbed_by_an_opaque_piece_percent": 26, "daylight_through_a_10_nm_film_percent": 10, "width_of_hyperbolic_range_eV": 0.0, "absorption_of_a_small_sphere_in_water_um2_per_um3": {"400 to 700 nm": 6.9, "700 to 1350 nm": 3.1}, "mean_interband_ε2_from_800_to_2500_nm": 42}, "ground_state": {"method": "r²SCAN", "program": "dft", "energy_above_hull_meV_per_atom": 50, "magnetic_order": "none"}, "notes_on_the_results": {"notes": ["The free electrons' plasma energy is 7.27 eV (7.8 along a, 6.1 along b and 7.8 along c). The plasmon is given for light polarised along c, where the crystal conducts best. With the transitions between bands, the lowest plasmon lies at 13.05 eV, where that polarisation's ε₁ rises through zero and ε₂, with the free electrons' part, is 0.72.", "Up to 8 eV, the mean ε₂ of the transitions between bands has a local peak of 47 at 1.4 eV. For light polarised along c, the ε₂ of the transitions between bands is already over 1 at 0.3 eV, the lowest energy that is looked at, so no onset is given. A clear window, in which it stays under 1 just above the plasmon, is looked for only where the plasmon lies under 5 eV.", "At 633 nm, by axis, ε is −15 + 42i along a, −2.3 + 31i along b and −23 + 39i along c. Depending on the polarisation, it reflects 71% along a, 62% along b and 75% along c, a contrast of 13 points.", "The absorption of a small sphere of it in water has no strong, clear peak between 0.5 and 5 eV, but rises to 76 μm² per μm³ by 5 eV. The sphere's plasmon needs ε₁ near −3.5 and a small ε₂."]}, "run_times": {"this_property": ["r²SCAN single point with independent-particle optics (10 atoms, 400 k-points, 100-point k-mesh for the optics, 115 bands, k·p interpolation between the k-points): 3.0 min on 4 vCPUs (Intel Xeon)."]}}